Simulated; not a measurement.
{"material": "amorphous Hf₄₅Ta₂₆Zr₁₆La₁₃ oxide", "family": "amorphous high-κ oxides", "design": {"base": "Hf", "second": "Ta", "second_percent": 26, "third": "Zr", "third_percent": 16, "fourth": "La", "fourth_percent": 13, "nitrogen": 0}, "nominal_atomic_percent": {"Hf": 14.68, "La": 4.24, "O": 67.37, "Ta": 8.48, "Zr": 5.22}, "method": "One cell of this glass, which learned potentials quenched from the melt and DFT then relaxed. One cell's values scatter about the glass's. Springs kept the hot anions from pairing. So fast a quench leaves more disorder than a real glass has, and the composition may really crystallise or unmix. VASP then calculated the cells in r²SCAN+rVV10 at one k-point, without spin. A cell counts as relaxed if no force is over 0.15 eV/Å. A learned potential proposes how the ions follow a strain or a field, and directions in which it slides are pinned. That can leave one cell's modulus a fifth too high. The moduli are Voigt's averages, an upper bound. Neighbours are counted within 1.32 times the cation's usual distance to its three nearest anions, and their means are over the cations. The mean bond length averages each kind of bond's median. The formation energy is from the elements' crystals and molecules, whose runs had their own cutoff and k-meshes, with no correction. The electrons' responses are plain r²SCAN's. The spectrum is of independent electrons on a finer mesh, with the empty bands raised by HSE06's shift. Tauc's line is fitted where α is 30,000 to 200,000 per cm, and no gap is given where it ends well below the cells' lowest transitions. The index is at 633 nm, from ε∞ in a finite field, with that spectrum's dispersion.", "check_against_measurements": {"summary": "Against measurements on dense films and bulk glasses of oxides and oxynitrides, this method's mean error, and its root-mean-square error in a change, were: density 1% low and 5% (45 cases); Young's modulus 18% low and 21% (29 cases); index 1% high and 3% (34 cases); dielectric constant κ 3% low and 37% (76 cases); Tauc gap 13% low and 23% (31 cases, and 1 with no value). Over amorphous materials of all sorts, they were 1% high and 2% for 50 bond lengths, and 1% high and 13% for 53 coordination numbers. No formation energy or thermal conductivity was compared.", "properties": {"density": {"bar": "met", "least_change_taken_as_resolved": "12%"}, "Young's modulus": {"bar": "missed, with an error in a change of 21% (23% among films), against a bar of 11% and 64% for predicting no change", "least_change_taken_as_resolved": "26%"}, "refractive index": {"bar": "missed, with an error in a change of 4.1% among films, against a bar of 3.5% and 19% for predicting no change", "least_change_taken_as_resolved": "7%"}, "dielectric constant κ": {"bar": "missed, with an error in a change of 37% (45% among films), against a bar of 15% and 90% for predicting no change", "least_change_taken_as_resolved": "57%"}, "Tauc gap": {"bar": "missed, with an error in a change of 23%, against a bar of 9% and 39% for predicting no change", "least_change_taken_as_resolved": "26%"}, "mean bond length": {"bar": "missed, with an error in a change of 2.7% among films, against a bar of 2% and 22% for predicting no change", "least_change_taken_as_resolved": "4%"}, "mean coordination number": {"bar": "missed, with an error in a change of 13% (15% among films), against a bar of 10% and 69% for predicting no change", "least_change_taken_as_resolved": "17%"}}}, "atoms_in_the_cell": {"Hf": 14, "La": 5, "O": 68, "Ta": 9, "Zr": 5}, "density_g_per_cm3": 7.908, "youngs_modulus_gpa": 128.148, "mean_coordination": 6.455, "mean_bond_length_angstrom": 2.146, "formation_energy_ev_per_atom": -3.543, "bulk_modulus_gpa": 113.546, "shear_modulus_gpa": 48.84, "failures": [], "structure_from_the_learned_potential": {"cubic_cell_side_angstrom": 11.052, "positions_angstrom": {"Hf": [[6.769, 0.251, 3.202], [4.83, 10.726, 9.528], [7.876, 8.414, 5.129], [5.679, 4.743, 9.864], [1.513, 6.13, 4.176], [4.957, 8.207, 6.583], [8.888, 5.589, 9.289], [0.184, 6.387, 0.515], [3.062, 7.292, 9.217], [1.568, 0.66, 3.197], [7.599, 9.772, 8.053], [3.664, 3.425, 3.732], [5.796, 6.038, 3.882], [3.491, 6.026, 1.469]], "La": [[4.419, 0.841, 6.222], [6.218, 8.082, 0.35], [8.348, 2.736, 1.391], [10.923, 0.281, 9.073], [9.75, 0.211, 5.351]], "O": [[4.118, 4.063, 1.823], [10.898, 4.446, 5.695], [3.536, 8.078, 1.641], [10.107, 7.09, 9.968], [7.102, 6.255, 10.018], [1.046, 7.242, 8.513], [2.579, 5.223, 8.531], [0.468, 9.702, 7.44], [9.559, 6.483, 7.527], [5.58, 6.6, 2.036], [3.742, 5.674, 3.626], [6.239, 1.603, 1.763], [4.223, 0.702, 0.081], [2.553, 1.734, 4.843], [4.69, 6.591, 8.09], [7.875, 6.47, 4.389], [1.802, 4.016, 4.077], [9.173, 9.05, 6.566], [7.332, 10.33, 4.939], [1.181, 4.651, 11.018], [2.434, 5.724, 6.036], [1.556, 6.017, 2.138], [0.511, 7.345, 6.09], [3.961, 3.339, 10.478], [8.588, 0.109, 2.21], [6.188, 4.087, 3.647], [9.59, 4.809, 0.07], [7.491, 4.037, 8.74], [4.788, 3.82, 8.194], [2.158, 3.348, 6.981], [1.141, 2.221, 9.581], [9.218, 2.159, 9.684], [5.756, 8.12, 4.56], [3.837, 9.726, 5.343], [9.111, 4.166, 3.047], [6.6, 2.084, 6.78], [5.499, 10.149, 7.54], [8.035, 1.813, 4.183], [5.729, 9.817, 2.404], [3.253, 1.878, 2.346], [5.155, 6.159, 5.846], [0.013, 8.23, 1.439], [1.895, 7.282, 10.956], [2.815, 10.301, 2.506], [6.949, 8.124, 6.991], [3.093, 8.44, 7.418], [6.683, 9.789, 9.822], [10.606, 4.405, 8.699], [9.364, 9.359, 9.083], [8.507, 0.515, 7.644], [5.457, 1.514, 4.274], [0.296, 10.678, 1.937], [8.108, 4.127, 5.73], [0.031, 1.61, 6.729], [1.012, 10.493, 4.739], [9.445, 9.058, 3.872], [2.384, 7.945, 4.2], [4.356, 6.142, 10.65], [10.589, 2.357, 0.891], [6.349, 1.326, 9.437], [4.577, 3.618, 5.619], [0.033, 1.839, 4.06], [8.374, 8.552, 1.219], [4.067, 8.941, 9.999], [6.316, 3.587, 0.266], [3.571, 0.992, 8.423], [1.321, 10.14, 10.368], [10.59, 6.34, 3.805]], "Ta": [[6.816, 2.923, 5.06], [9.644, 9.527, 2.091], [10.426, 8.153, 8.026], [4.003, 5.043, 6.906], [4.655, 2.32, 0.953], [0.936, 2.736, 5.518], [7.658, 2.116, 8.509], [9.343, 5.148, 4.51], [10.957, 3.415, 10.485]], "Zr": [[0.785, 5.51, 7.403], [1.747, 8.975, 5.893], [4.125, 8.999, 3.338], [1.767, 9.25, 0.934], [2.921, 2.835, 8.879]]}}, "structure_relaxed_by_dft": {"cubic_cell_side_angstrom": 11.016, "positions_angstrom": {"Hf": [[6.746, 0.253, 3.203], [4.795, 10.692, 9.492], [7.837, 8.382, 5.115], [5.668, 4.747, 9.827], [1.512, 6.103, 4.165], [4.941, 8.171, 6.564], [8.861, 5.571, 9.264], [0.174, 6.355, 0.547], [3.035, 7.278, 9.19], [1.553, 0.69, 3.129], [7.569, 9.749, 8.02], [3.7, 3.4, 3.719], [5.784, 6.022, 3.862], [3.475, 5.995, 1.454]], "La": [[4.388, 0.825, 6.195], [6.178, 8.056, 0.36], [8.329, 2.708, 1.414], [10.879, 0.294, 8.987], [9.724, 0.199, 5.311]], "O": [[4.096, 4.046, 1.801], [10.857, 4.424, 5.676], [3.539, 8.038, 1.636], [10.096, 7.07, 9.922], [7.088, 6.252, 9.993], [1.048, 7.214, 8.466], [2.582, 5.211, 8.514], [0.453, 9.664, 7.384], [9.517, 6.452, 7.487], [5.568, 6.536, 2.006], [3.731, 5.646, 3.613], [6.225, 1.564, 1.737], [4.168, 0.719, 0.062], [2.548, 1.708, 4.808], [4.682, 6.587, 8.066], [7.843, 6.458, 4.359], [1.825, 4.0, 4.086], [9.129, 9.015, 6.563], [7.289, 10.299, 4.946], [1.208, 4.643, 10.977], [2.432, 5.711, 6.024], [1.546, 5.98, 2.134], [0.509, 7.293, 6.039], [3.954, 3.368, 10.441], [8.584, 0.109, 2.251], [6.087, 4.051, 3.633], [9.566, 4.806, 0.088], [7.471, 4.036, 8.715], [4.787, 3.823, 8.18], [2.16, 3.358, 6.965], [1.142, 2.199, 9.571], [9.194, 2.164, 9.702], [5.733, 8.09, 4.543], [3.814, 9.696, 5.325], [9.061, 4.146, 3.062], [6.565, 2.074, 6.785], [5.474, 10.114, 7.515], [7.992, 1.813, 4.186], [5.737, 9.767, 2.402], [3.217, 1.886, 2.315], [5.156, 6.129, 5.828], [0.039, 8.194, 1.457], [1.882, 7.245, 10.923], [2.81, 10.285, 2.473], [6.922, 8.087, 6.982], [3.078, 8.428, 7.4], [6.639, 9.756, 9.793], [10.571, 4.378, 8.681], [9.327, 9.342, 9.069], [8.504, 0.528, 7.631], [5.417, 1.514, 4.247], [0.302, 10.643, 1.876], [8.045, 4.154, 5.729], [0.059, 1.589, 6.712], [0.999, 10.447, 4.67], [9.412, 9.016, 3.88], [2.39, 7.91, 4.169], [4.337, 6.133, 10.603], [10.597, 2.362, 0.957], [6.331, 1.313, 9.422], [4.574, 3.579, 5.624], [0.023, 1.837, 4.04], [8.36, 8.519, 1.209], [4.02, 8.925, 10.009], [6.298, 3.568, 0.266], [3.566, 1.009, 8.387], [1.308, 10.074, 10.267], [10.548, 6.326, 3.753]], "Ta": [[6.771, 2.929, 5.07], [9.633, 9.479, 2.091], [10.381, 8.121, 8.012], [3.998, 5.029, 6.89], [4.655, 2.33, 0.929], [0.957, 2.722, 5.487], [7.641, 2.116, 8.495], [9.318, 5.149, 4.51], [10.931, 3.397, 10.485]], "Zr": [[0.779, 5.477, 7.381], [1.737, 8.945, 5.853], [4.097, 8.986, 3.322], [1.786, 9.221, 0.888], [2.905, 2.843, 8.867]]}}, "run_times": ["melt and quench on the learned potential PET-MAD-S 1.6 (with VASP's single points, to correct its pressure), 6 runs (98 to 101 atoms): 5,444 to 9,568 s each on 4 vCPUs (AMD EPYC, Intel Xeon).", "r²SCAN+rVV10 relaxation in VASP, 6 runs (98 to 101 atoms): 334 to 1,032 s each on 16 vCPUs (AMD EPYC, Intel Xeon).", "r²SCAN response to a field in VASP, 4 runs (98 to 101 atoms): 1,382 to 3,713 s each on 16 vCPUs (AMD EPYC, Intel Xeon).", "r²SCAN+rVV10 force constants in VASP, 4 runs (98 to 101 atoms): 537 to 1,806 s each on 16 vCPUs (AMD EPYC).", "r²SCAN+rVV10 elastic constants in VASP, 6 runs (98 to 101 atoms): 1,475 to 2,537 s each on 16 vCPUs (AMD EPYC, Intel Xeon).", "HSE06 levels in VASP, 4 runs (98 to 101 atoms): 451 to 517 s each on 16 vCPUs (AMD EPYC).", "r²SCAN optical spectrum in VASP, 4 runs (98 to 101 atoms): 1,005 to 1,552 s each on 16 vCPUs (AMD EPYC, Intel Xeon)."]}